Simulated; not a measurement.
{"formula": "Fe3OF5", "space_group": "Pmn2_1", "property": "altermagnetism and spin splitting", "method": {"name": "r²SCAN+U (U = 2.5 eV on Fe)", "program": "dft", "known_error": "Its classing of a given order agreed with a second analysis for all 137 antiferromagnets in our tests, and r²SCAN overstated the largest splitting by 40% in the one metal that we set against photoemission (Yang et al., arXiv:2405.12575)."}, "notes": ["These values belong to the calculated collinear order, which may well not be the real one, and another order would have others.", "The splittings leave out spin–orbit coupling, and are between each band and the same band of the other spin at its k-point. A mean splitting is over a mesh of 1,009 k-points that is skewed to keep off the planes where symmetry allows no splitting. Bands are paired in order of energy, which understates a splitting where they cross.", "The remaining notes are on the crystal's structure and ground state.", "In our tests on five chlorides and bromides, the gap in r²SCAN with a U was up to 1.5 eV too narrow. We have tested no fluoride, whose gap may be several eV too narrow.", "r²SCAN+U can choose the wrong magnetic order, or give one to a crystal that really has none."], "caution": "The crystal's structure or ground state is in some doubt; see the notes after the results.", "structure": {"cell": {"a": 3.149, "b": 4.748, "c": 14.194}, "sites": [["Fe", "2a", 0, 0.2107, 0], ["Fe", "2a", 0, 0.2315, 0.3489], ["Fe", "2a", 0, 0.2672, 0.6774], ["O", "2a", 0, 0.9485, 0.4466], ["F", "2a", 0, 0.5294, 0.2465], ["F", "2a", 0, 0.5412, 0.9166], ["F", "2a", 0, 0.569, 0.576], ["F", "2a", 0, 0.9491, 0.1093], ["F", "2a", 0, 0.9608, 0.7729]], "relaxed_in": "r²SCAN+U (U = 2.5 eV on Fe)", "starting_structure": "a calculated one from the Alexandria database"}, "values": {"is_altermagnet": true, "largest_spin_moment_within_a_sphere_μB": 3.93, "wave_type": "d", "mean_splitting_in_the_top_1_eV_of_filled_states_eV": 0.0, "mean_splitting_in_the_bottom_1_eV_of_empty_states_eV": 0.0, "largest_splitting_in_those_filled_states_eV": 0.001, "is_clearly_below_other_sorts_of_order": null, "best_other_order_less_best_altermagnet_meV_per_magnetic_atom": 3.4}, "ground_state": {"method": "r²SCAN+U", "program": "dft", "energy_above_hull_meV_per_atom": 23, "magnetic_order": "antiferromagnetic"}, "notes_on_the_results": {"notes": ["In the calculated order, spins are parallel out to 3.15 Å, and opposed in all of the Fe1–Fe2 pairs at 3.39 Å and in all of the Fe1–Fe3 pairs at 3.74 Å. An element's sites are numbered as they come in the structure. The real crystal's pattern can be another.", "It is an altermagnet, of d-wave type. No translation or inversion takes one spin's atoms to the other's, but a twofold screw rotation does. So the two spins' bands are split, with a sign that changes across two surfaces through Γ. Of the orders that were searched, the best that isn't an altermagnet lies 3.4 meV per Fe higher. That compares the best order of each sort on the structure and k-points of the search's rougher runs, and so leaves out what each gains by relaxing. An order that alternates from cell to cell is no altermagnet. For each of the 7 distinct ways to double the cell, the one that is most like this order was also run, with no atom moved from this order's own relaxed structure. The lowest of those, which alternates across the (001) planes, lies 6.6 meV per Fe higher. The energy that is given for the best other order counts the lowest of the doubled cells too.", "The remaining notes are on the crystal's structure and ground state.", "Another structure of this formula, one from the Materials Project in space group C2/m, lies 9 meV per atom below the crystal.", "In rougher runs, whose k-points may differ, another magnetic order lies only 3.4 meV per Fe above the one that is given, and has a gap in r²SCAN+U that is about 0.4 eV wider."]}, "run_times": {"this_property": ["r²SCAN+U single point with band energies (18 atoms, 192 k-points, bands at 504 k-points, spin-polarised): 1.7 min on 16 vCPUs (AMD EPYC).", "r²SCAN+U single point, 8 runs (spin-polarised): from 24 s (18 atoms, 128 k-points) to 63 s (36 atoms, 64 k-points) on 16 vCPUs (AMD EPYC), summing to 6.0 min.", "Together these used 2.0 vCPU-hours."]}}